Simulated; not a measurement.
{"formula": "WCr5Ir6", "space_group": "P2/m", "property": "Mössbauer parameters", "of": {"nucleus": "193Ir"}, "method": {"name": "r²SCAN", "program": "dft", "known_error": "These runs use the DFT code's usual PAW data, as the ground state did."}, "notes": ["The hyperfine field rests on the calculated magnetic order, leaves out its orbital and dipolar parts, which can be as large, and isn't given as a value. It has hardly been tested at this nucleus, and may be several times off.", "Spin–orbit coupling is left out, which can move the gradients at and beside W and Ir. In our tests it moved some heavy elements' by next to nothing, and Bi's in Bi₂Se₃ by over half.", "The gradients are those of the magnetic state, whose order, uneven filling of the orbitals or slight distortion can give a site a gradient or an asymmetry that the structure's symmetry forbids.", "The remaining notes are on the crystal's structure and ground state.", "r²SCAN puts the magnetic metals Cr, Fe and Co too low in energy beside many of their compounds, so one that has been made can seem unstable, most of all where that element is among its competing phases.", "r²SCAN can give a metal moments that are too large, or that the real one lacks, and can choose the wrong order.", "r²SCAN's large moments on Cr made several metals' volumes over 5% too large in our tests."], "structure": {"cell": {"a": 4.602, "b": 5.491, "c": 6.611, "beta": 92.68}, "sites": [["W", "1a", 0, 0, 0], ["Cr", "1b", 0, 0.5, 0], ["Cr", "2m", 0.3468, 0, 0.66], ["Cr", "2n", 0.3409, 0.5, 0.667], ["Ir", "2j", 0.5, 0.2513, 0], ["Ir", "4o", 0.1566, 0.251, 0.3316]], "relaxed_in": "r²SCAN", "starting_structure": "a calculated one from the Alexandria database"}, "values": {"sites": {"Ir1": {"isomer_shift_mm_per_s": 1.07, "quadrupole_splitting_mm_per_s": 1.1, "Vzz_1e21_V_per_m2": 7.05, "asymmetry": 0.23, "Vzz_axis": "at 37° to its shortest bond (to Cr)", "contact_hyperfine_field_T": null}, "Ir2": {"isomer_shift_mm_per_s": 1.07, "quadrupole_splitting_mm_per_s": 1.16, "Vzz_1e21_V_per_m2": 7.28, "asymmetry": 0.42, "Vzz_axis": "at 49° to its shortest bond (to Cr)", "contact_hyperfine_field_T": null}}, "mean_isomer_shift_mm_per_s": 1.07}, "ground_state": {"method": "r²SCAN", "program": "dft", "energy_above_hull_meV_per_atom": 1, "magnetic_order": "antiferromagnetic"}, "notes_on_the_results": {"notes": ["The parameters are for atoms at rest. Velocities are for the γ ray of 73 keV. The splitting has the sign of eQVzz, for the ground level's tabulated quadrupole moment Q of +751 mb (Stone, IAEA, INDC(NDS)-0833, 2021). A site's number counts its element's sites in the structure's order.", "At Ir1 the calculation gives a contact hyperfine field of zero.", "At Ir2 the calculation gives a contact hyperfine field of size 15.3 T.", "By Löwdin's projections in the DFT code, Ir1's d orbitals hold 7.93 electrons, and dxy + dx²−y² − (dxz + dyz)/2 − dz² is −0.07, with z along the axis of Vzz; Ir2's d orbitals hold 7.94 electrons, and dxy + dx²−y² − (dxz + dyz)/2 − dz² is −0.07, with z along the axis of Vzz. These counts move charge from anions to cations, so they compare only between sites with like neighbours, and to about 0.03 electron. A positive imbalance makes Vzz more positive, but uneven p orbitals, which aren't counted, often outweigh it.", "The isomer shift is against Ir metal, from the density at the nucleus by a straight line that is fitted to the measured shifts of 7 sites. So few sites make the known error itself unsure, and five of them are complex ions, which we calculated in salts of our own choice."]}, "run_times": {"this_property": ["r²SCAN single point with electric field gradients (24 atoms, 560 k-points, spin-polarised): 8.1 min on 16 vCPUs (Intel Xeon).", "r²SCAN single point with electric field gradients on a coarser k-mesh as a check (24 atoms, 280 k-points, spin-polarised): 3.7 min on 16 vCPUs (Intel Xeon).", "r²SCAN single point (24 atoms, 280 k-points, spin-polarised): 2.4 min on 16 vCPUs (Intel Xeon).", "Together these used 3.8 vCPU-hours."]}}